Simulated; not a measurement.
{"material": "amorphous SiO₂/largely crystalline HfO₂ with an oxide layer of 50% Sm and 50% Ti", "family": "dipole layers between amorphous silica and largely crystalline hafnia", "design": {"dopant": "Ti", "codopant": "Sm", "share": 50}, "added_cations_1e14_per_cm2": {"Sm": 3.63, "Ti": 3.63}, "method": "Learned potentials made this structure. NEP89 quenched the two films, and PET-MAD relaxed them, and then, with every mass set to 25 u, melted the middle of the stack at 5000 K, held it at 3200 K for 4.5 ps, cooled it to 1400 K in 9 ps and then to 100 K, and relaxed it. r²SCAN in our DFT code at 500 eV (PAW, Γ point, dipole correction) then relaxed it for up to 12 steps, towards 0.12 eV/Å. Atoms tagged 0 stayed where the potentials put them, and those tagged 2 moved as one body. The undoped stacks' and crystalline oxides' values were calculated beforehand in our DFT code, with the same PAW files. A threshold shift is the vacuum step of a blank, which is the same stack with a layer of HfO₂, less this stack's. The learned potential is poor for open 4f shells, so it melted Y in place of Sm, and only the DFT relaxation tells the two apart. There Sm is trivalent, with its 4f electrons held in the core, so their levels are left out of the gap.", "check_against_measurements": "This method missed its check: for six elements, differences between mean shifts were 0.32 V off, where 0.25 was allowed and predicting no change gives 0.44. That supports a large change's direction, and not its size. The other quantities are unchecked. No measured shift was compared for Sm. Measured with Ti alone, in other stacks: about +0.25 V for 1 nm of its oxide (Maeng et al., Applied Physics Letters 96, 082905, 2010).", "limits": "There is no silicon channel, gate metal or fixed charge, and the layer was put at the interface by hand. The potentials have no explicit long-range electrostatics. PET-MAD's energies favour large dipoles more than r²SCAN's do, so it probably exaggerates differences between layers. The slab's free faces can set its gap. The melt's height is fixed by an assumed volume for each oxide, which the added thickness mostly repeats.", "note": "This is one small glass. Its step scatters from glass to glass by 0.6 to 1.2 V, depending on the layer, so only the mean of many is a prediction. A state's shares are as our DFT code divides it among the atoms, and another division would give other shares.", "caution": "Some of these results are doubtful; see the notes after them.", "zero_of_the_shifts": "The blank only adds HfO₂ to HfO₂, which should shift nothing, yet its vacuum step lies 0.26 ± 0.05 V from that of the stack with no layer, for an unknown cause. So the zero of these shifts is unsure by about that much, and those from the blank were mostly more negative than the measured ones. This layer's mean shift is negative from the blank and positive from the stack with no layer, so the calculation doesn't show which way it moves a threshold.", "threshold_shift_of_all_cells_V": {"mean": -0.202, "standard_error": 0.065, "cells": 126, "mean_from_the_stack_with_no_layer": 0.062}, "r2SCAN": {"vacuum_step_hafnia_less_silica_eV": -2.084, "slab_gap_eV": 3.545, "highest_filled_state_shares": {"O": 0.94, "Si": 0.02, "Hf": 0.01, "Sm": 0.02, "Ti": 0.01}, "lowest_empty_state_shares": {"O": 0.23, "Si": 0.0, "Hf": 0.03, "Sm": 0.01, "Ti": 0.73}, "threshold_shift_V": 0.139, "largest_force_left_eV_per_angstrom": 0.078, "dopants": {"Sm": {"effective_coordination_number": 4.73, "oxygen_bond_angstrom": 2.307, "share_of_its_oxygens_on_Si": 0.44, "share_of_its_oxygens_on_Hf": 0.44}, "Ti": {"effective_coordination_number": 3.87, "oxygen_bond_angstrom": 1.809, "share_of_its_oxygens_on_Si": 0.5, "share_of_its_oxygens_on_Hf": 0.21}}, "Si_O_Si_bridges": 40, "oxygens_on_one_Si": 16, "O_O_bonds": 0}, "structure_from_the_learned_potentials": {"cell_angstrom": [10.5, 10.5, 29.0], "elements": "O O O O O Si Si O Si Si Si Si O O O O O O Si O O O Si O Si Si O Si Si O O O O O O Si O O O O Si O O O O Si Si Si O O O Si Si Si O O O O O O O Si O O O Si O O Si Si O O Hf Hf O Hf Hf O Hf O O O O O Hf O O O O Hf O O Hf Hf Hf Hf Hf O Hf O O Hf Hf O O O O O O O O Hf O O Hf O Hf O O O O O Hf O O Hf O O O O O Hf O O O O Hf O Hf O O O Hf O O O O O O O O Sm Sm Ti O O Ti O Sm O O Sm O O Ti Ti", "tags": "1110001010101101001111000100110001011100111010110101001111011100011100002121211222111211111221211111222121112222222222212111111221222111211212221111111111111111111111", "positions_angstrom": [[7.964, 0.556, 10.117], [1.49, 7.997, 9.88], [4.978, 7.66, 15.493], [3.056, 2.138, 5.195], [9.836, 2.84, 7.488], [6.588, 8.017, 8.444], [6.749, 9.626, 13.135], [6.633, 6.939, 7.24], [2.938, 8.25, 9.278], [5.746, 5.693, 6.752], [5.251, 3.527, 11.292], [9.728, 3.36, 5.933], [9.778, 9.296, 10.066], [0.677, 3.029, 15.096], [7.892, 8.933, 8.29], [9.324, 4.309, 10.126], [4.562, 0.267, 6.362], [6.863, 2.815, 7.428], [5.328, 7.74, 11.163], [1.984, 0.179, 11.463], [10.068, 1.0, 11.781], [6.298, 7.309, 9.883], [1.737, 2.535, 6.028], [1.404, 1.349, 7.105], [3.181, 6.99, 6.608], [0.029, 5.355, 9.937], [0.522, 5.616, 8.437], [4.098, 9.515, 7.229], [0.125, 8.108, 10.701], [1.107, 0.331, 14.101], [2.936, 9.624, 8.38], [5.341, 8.984, 8.118], [10.031, 4.957, 6.058], [0.415, 8.39, 12.264], [1.696, 6.51, 6.207], [0.982, 1.429, 11.138], [3.962, 8.333, 10.504], [2.051, 5.034, 13.319], [3.284, 7.019, 8.242], [5.412, 4.876, 8.114], [1.405, 7.442, 16.4], [0.696, 1.719, 9.566], [4.858, 6.757, 12.339], [1.871, 3.975, 6.797], [1.569, 2.701, 11.988], [6.883, 3.196, 5.833], [6.991, 1.232, 16.253], [2.19, 4.227, 11.916], [3.531, 8.483, 6.106], [7.814, 0.262, 12.762], [0.426, 2.668, 5.073], [5.275, 1.637, 13.873], [5.512, 3.273, 8.228], [0.095, 1.511, 8.06], [9.848, 6.715, 10.529], [4.052, 9.442, 18.24], [1.367, 4.99, 10.761], [6.196, 8.956, 11.796], [6.562, 4.777, 5.703], [5.463, 0.006, 13.773], [8.058, 2.608, 11.828], [8.724, 10.028, 9.115], [9.449, 0.382, 7.962], [4.343, 6.039, 6.028], [8.344, 2.953, 5.225], [8.473, 1.094, 11.575], [5.425, 2.868, 9.798], [3.023, 8.758, 13.707], [0.892, 5.282, 6.898], [4.426, 1.811, 5.986], [4.299, 2.592, 7.409], [5.72, 2.302, 5.138], [7.372, 1.795, 23.497], [0.283, 3.07, 19.742], [2.119, 0.652, 23.917], [0.378, 8.158, 19.699], [3.871, 1.802, 23.497], [2.128, 0.972, 16.466], [7.401, 8.044, 19.802], [2.116, 5.905, 23.925], [0.369, 3.055, 21.918], [9.119, 8.345, 23.866], [7.397, 8.684, 14.215], [9.111, 9.436, 20.252], [3.794, 2.781, 19.767], [5.624, 0.651, 23.92], [9.089, 4.0, 16.326], [10.297, 1.952, 17.917], [1.915, 1.701, 19.616], [7.36, 2.961, 19.814], [5.988, 10.442, 16.458], [0.367, 5.58, 22.11], [3.867, 7.055, 23.494], [5.628, 0.244, 18.659], [9.12, 9.713, 22.388], [5.552, 5.518, 18.777], [8.936, 5.59, 17.927], [7.495, 9.471, 18.268], [9.087, 0.274, 18.605], [9.16, 6.961, 19.561], [9.117, 5.903, 23.927], [0.368, 1.798, 23.498], [5.62, 9.716, 22.392], [8.968, 1.648, 19.994], [5.619, 5.907, 23.924], [2.197, 9.447, 20.15], [0.703, 7.351, 14.965], [2.102, 4.164, 20.22], [7.372, 0.33, 22.099], [5.618, 3.094, 23.872], [9.12, 3.09, 23.88], [2.118, 9.719, 22.388], [2.116, 8.346, 23.86], [0.368, 8.306, 21.907], [7.37, 7.052, 23.497], [0.368, 0.333, 22.102], [9.119, 4.462, 22.405], [7.378, 3.053, 21.918], [5.615, 8.348, 23.866], [0.338, 4.582, 18.342], [3.87, 8.307, 21.908], [9.075, 4.17, 20.274], [2.216, 5.529, 18.451], [8.8, 6.518, 16.213], [0.315, 9.81, 18.394], [3.877, 8.075, 19.814], [5.668, 9.438, 20.236], [7.374, 8.302, 21.91], [3.868, 5.58, 22.111], [0.577, 7.146, 17.822], [3.872, 0.333, 22.104], [5.619, 4.468, 22.402], [2.121, 3.093, 23.872], [5.654, 6.917, 20.233], [5.594, 4.187, 20.305], [7.121, 1.664, 17.881], [0.367, 7.054, 23.494], [9.075, 5.026, 13.019], [2.28, 0.129, 18.328], [9.118, 0.647, 23.918], [2.203, 8.822, 16.642], [7.371, 5.579, 22.111], [2.116, 4.466, 22.401], [3.871, 3.055, 21.915], [2.048, 6.931, 19.944], [3.749, 4.107, 11.472], [3.756, 1.766, 14.425], [6.325, 2.131, 15.068], [7.28, 4.373, 18.333], [7.011, 6.845, 18.111], [4.001, 1.391, 18.278], [10.347, 5.37, 14.662], [3.575, 6.647, 13.997], [8.228, 4.363, 11.619], [2.28, 6.013, 16.398], [3.884, 4.212, 18.338], [1.964, 1.699, 14.874], [8.591, 0.988, 15.997], [4.015, 9.546, 15.609], [5.706, 1.703, 20.066], [6.401, 4.642, 11.48], [7.089, 7.988, 16.141], [5.413, 2.38, 12.467], [3.975, 6.718, 18.335], [9.825, 2.45, 16.238], [1.623, 9.575, 12.9]]}, "structure_after_r2SCAN": {"cell_angstrom": [10.5, 10.5, 29.0], "elements": "O O O O O Si Si O Si Si Si Si O O O O O O Si O O O Si O Si Si O Si Si O O O O O O Si O O O O Si O O O O Si Si Si O O O Si Si Si O O O O O O O Si O O O Si O O Si Si O O Hf Hf O Hf Hf O Hf O O O O O Hf O O O O Hf O O Hf Hf Hf Hf Hf O Hf O O Hf Hf O O O O O O O O Hf O O Hf O Hf O O O O O Hf O O Hf O O O O O Hf O O O O Hf O Hf O O O Hf O O O O O O O O Sm Sm Ti O O Ti O Sm O O Sm O O Ti Ti", "tags": "1110001010101101001111000100110001011100111010110101001111011100011100002121211222111211111221211111222121112222222222212111111221222111211212221111111111111111111111", "positions_angstrom": [[7.988, 0.635, 10.103], [1.406, 8.011, 9.782], [4.903, 7.632, 15.548], [3.056, 2.138, 5.195], [9.836, 2.84, 7.488], [6.588, 8.017, 8.444], [6.649, 9.684, 12.989], [6.633, 6.939, 7.24], [2.889, 8.239, 9.257], [5.746, 5.693, 6.752], [5.211, 3.572, 11.243], [9.728, 3.36, 5.933], [9.7, 9.301, 10.112], [0.482, 2.953, 14.943], [7.892, 8.933, 8.29], [9.293, 4.256, 10.076], [4.562, 0.267, 6.362], [6.863, 2.815, 7.428], [5.326, 7.796, 11.111], [1.984, 0.093, 11.357], [10.1, 1.017, 11.798], [6.312, 7.322, 9.879], [1.737, 2.535, 6.028], [1.404, 1.349, 7.105], [3.181, 6.99, 6.608], [-0.017, 5.32, 9.91], [0.522, 5.616, 8.437], [4.098, 9.515, 7.229], [0.066, 8.08, 10.645], [1.295, 0.229, 14.039], [2.936, 9.624, 8.38], [5.341, 8.984, 8.118], [10.031, 4.957, 6.058], [0.404, 8.316, 12.207], [1.696, 6.51, 6.207], [1.012, 1.38, 11.107], [3.868, 8.218, 10.522], [2.016, 4.93, 13.327], [3.284, 7.019, 8.242], [5.412, 4.876, 8.114], [1.187, 7.523, 16.326], [0.698, 1.721, 9.559], [5.066, 6.808, 12.329], [1.871, 3.975, 6.797], [1.671, 2.621, 11.953], [6.883, 3.196, 5.833], [6.854, 1.252, 16.228], [2.166, 4.19, 11.895], [3.531, 8.483, 6.106], [7.84, 0.223, 12.725], [0.426, 2.668, 5.073], [5.216, 1.713, 13.855], [5.512, 3.273, 8.228], [0.095, 1.511, 8.06], [9.791, 6.689, 10.466], [3.842, 9.462, 18.162], [1.29, 4.943, 10.779], [6.042, 9.172, 11.601], [6.562, 4.777, 5.703], [5.414, 0.098, 13.678], [8.078, 2.616, 11.924], [8.7, 10.052, 9.114], [9.449, 0.382, 7.962], [4.343, 6.039, 6.028], [8.344, 2.953, 5.225], [8.501, 1.118, 11.58], [5.378, 2.846, 9.79], [3.026, 8.584, 13.573], [0.892, 5.282, 6.898], [4.426, 1.811, 5.986], [4.299, 2.592, 7.409], [5.72, 2.302, 5.138], [7.132, 1.795, 23.4], [0.067, 3.068, 19.647], [1.879, 0.652, 23.819], [0.159, 8.179, 19.62], [3.632, 1.802, 23.4], [1.89, 1.101, 16.414], [7.179, 8.041, 19.714], [1.876, 5.906, 23.827], [0.129, 3.055, 21.821], [8.879, 8.345, 23.769], [7.167, 8.601, 13.998], [8.881, 9.438, 20.167], [3.556, 2.804, 19.658], [5.384, 0.652, 23.823], [8.884, 3.873, 16.276], [10.11, 1.949, 17.863], [1.697, 1.717, 19.531], [7.117, 2.954, 19.72], [5.814, 10.502, 16.392], [0.127, 5.581, 22.013], [3.627, 7.056, 23.397], [5.403, 0.253, 18.586], [8.88, 9.713, 22.29], [5.305, 5.535, 18.674], [8.688, 5.505, 17.93], [7.278, 9.48, 18.201], [8.874, 0.292, 18.535], [8.951, 6.965, 19.474], [8.877, 5.904, 23.83], [0.128, 1.798, 23.4], [5.381, 9.716, 22.294], [8.749, 1.663, 19.93], [5.379, 5.908, 23.826], [1.972, 9.462, 20.052], [0.387, 7.51, 14.951], [1.866, 4.181, 20.124], [7.132, 0.33, 22.002], [5.379, 3.094, 23.774], [8.88, 3.09, 23.782], [1.878, 9.719, 22.291], [1.876, 8.347, 23.763], [0.128, 8.307, 21.81], [7.13, 7.052, 23.399], [0.128, 0.334, 22.004], [8.879, 4.462, 22.308], [7.139, 3.053, 21.821], [5.375, 8.348, 23.769], [0.117, 4.586, 18.24], [3.63, 8.308, 21.811], [8.829, 4.196, 20.137], [1.97, 5.574, 18.366], [8.673, 6.417, 16.218], [0.09, 9.829, 18.313], [3.645, 8.083, 19.723], [5.444, 9.441, 20.148], [7.134, 8.302, 21.813], [3.628, 5.58, 22.014], [0.446, 7.205, 17.788], [3.633, 0.334, 22.007], [5.379, 4.468, 22.305], [1.881, 3.093, 23.774], [5.41, 6.92, 20.136], [5.349, 4.2, 20.2], [6.943, 1.677, 17.844], [0.127, 7.054, 23.396], [8.985, 5.12, 12.931], [2.06, 0.137, 18.227], [8.878, 0.647, 23.82], [1.995, 8.898, 16.586], [7.131, 5.58, 22.013], [1.876, 4.466, 22.303], [3.631, 3.055, 21.818], [1.828, 6.934, 19.902], [3.73, 4.216, 11.432], [3.723, 1.835, 14.475], [6.286, 2.2, 15.033], [7.001, 4.337, 18.219], [6.812, 6.823, 18.056], [3.778, 1.404, 18.189], [10.272, 5.373, 14.649], [3.721, 6.483, 13.959], [8.192, 4.364, 11.563], [2.012, 6.058, 16.276], [3.633, 4.228, 18.228], [1.887, 1.741, 14.787], [8.436, 0.869, 16.029], [3.851, 9.567, 15.494], [5.469, 1.707, 19.985], [6.381, 4.659, 11.382], [7.075, 8.057, 16.063], [5.346, 2.488, 12.472], [3.724, 6.741, 18.239], [9.681, 2.372, 16.148], [1.663, 9.469, 12.782]]}, "notes_on_the_results": {"known_limit": "Where our DFT code holds a lanthanide's 4f shell in the core, it uses pslibrary's PAW files with an added f projector. That projector was set by agreement with VASP, so a repeat in VASP isn't wholly independent. "}, "run_times": ["melt and quench of 2 cells with the learned potential PET-MAD, 64 runs (166 atoms): 2,433 to 7,972 s each on 4 vCPUs (AMD EPYC, Intel Xeon).", "r²SCAN relaxation in our DFT code, 128 runs (166 atoms): 126 to 1,040 s each on 16 vCPUs (AMD EPYC, Intel Xeon).", "HSE06 single point in our DFT code, 4 runs (166 atoms): 474 to 921 s each on 16 vCPUs (AMD EPYC)."]}